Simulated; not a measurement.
{"formula": "KBrO4", "space_group": "Pnma", "property": "electric field gradients and quadrupole couplings", "method": {"name": "r²SCAN", "program": "dft", "known_error": "In our tests on 74 crystals, 83 quadrupole couplings of various elements lay typically 10% from the measured ones, and within 25% four times in five, though small ones can be far off."}, "notes": ["The gradients are for atoms at rest. Vzz is the tensor's principal value of largest size. A coupling is the size of eQVzz/h, for the isotope's tabulated quadrupole moment Q (Stone, IAEA, INDC(NDS)-0833, 2021). A site's number counts its element's sites in the structure's order.", "The remaining notes are on the crystal's structure and ground state.", "The gap in r²SCAN is typically 20 to 30% too narrow, by our tests."], "values": {"sites": {"K": {"Vzz_1e21_V_per_m2": -0.94, "asymmetry": 0.37, "isotope": "39K", "quadrupole_coupling_size_MHz": 1.37, "highest_NQR_line_MHz": 0.7}, "Br": {"Vzz_1e21_V_per_m2": 0.95, "asymmetry": 0.32, "Vzz_axis": "towards a neighbouring O", "isotope": "79Br", "quadrupole_coupling_size_MHz": 7.05, "highest_NQR_line_MHz": 3.59}, "O1": {"Vzz_1e21_V_per_m2": 22.4, "asymmetry": 0.0, "isotope": "17O", "quadrupole_coupling_size_MHz": 13.9, "highest_NQR_line_MHz": 4.16}, "O2": {"Vzz_1e21_V_per_m2": 22.1, "asymmetry": 0.0, "isotope": "17O", "quadrupole_coupling_size_MHz": 13.7, "highest_NQR_line_MHz": 4.11}, "O3": {"Vzz_1e21_V_per_m2": 22.2, "asymmetry": 0.0, "isotope": "17O", "quadrupole_coupling_size_MHz": 13.8, "highest_NQR_line_MHz": 4.13}}}, "structure": {"cell": {"a": 8.926, "b": 5.881, "c": 7.492}, "sites": [["K", "4c", 0.1779, 0.25, 0.1615], ["Br", "4c", 0.0719, 0.25, 0.6845], ["O", "4c", 0.2125, 0.25, 0.5474], ["O", "4c", 0.4149, 0.25, 0.9235], ["O", "8d", 0.0815, 0.0259, 0.8111]], "relaxed_in": "r²SCAN", "starting_structure": "a measured one from the Crystallography Open Database"}, "ground_state": {"method": "r²SCAN", "program": "dft", "energy_above_hull_meV_per_atom": 260, "magnetic_order": "none"}, "notes_on_the_results": {"notes": ["By Löwdin's projections, Br's p orbital along the axis of Vzz holds 0.97 electrons, and the two across it 0.98 each on average. These counts move charge from anions to cations, so they compare only between sites with like neighbours, and to about 0.03 electron. In our tests an imbalance of under 0.2 electron followed the gradient poorly."]}, "run_times": {"this_property": ["r²SCAN single point with electric field gradients (24 atoms, 120 k-points): 7 s on 16 vCPUs (AMD EPYC).", "r²SCAN single point (24 atoms, 120 k-points): 11 s on 16 vCPUs (AMD EPYC).", "Together these used 4.8 vCPU-minutes."]}}